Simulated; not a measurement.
{"formula": "Ca2AuBi", "space_group": "Fm-3m", "property": "lattice thermal conductivity", "of": {"temperature_K": 600}, "method": {"name": "the phonons' Boltzmann equation with three-phonon, four-phonon and isotope scattering, and wave-like tunnelling between branches, on forces from r²SCAN+rVV10", "program": "The DFT code, phono3py 4.13 and FourPhonon 1.3, with our own scripts for the force constants", "known_error": "In our tests near 300 K, some in PBEsol, crystals that were too anharmonic for this method or had imaginary modes came out at 0.3 to 4 times the measured value."}, "notes": ["The crystal is taken as perfectly ordered, and any mixing of its elements on one kind of site, as in a solid solution, would usually lower the conductivity, and greatly if their masses differ widely.", "Wavevectors q are in the reciprocal axes of the conventional cell.", "The vibrations are calculated without spin–orbit coupling, which can shift them with such heavy atoms.", "The remaining notes are on the crystal's structure and ground state.", "The ground state's two gaps alone don't show whether spin–orbit coupling has inverted the bands.", "Without spin–orbit coupling, the gap in r²SCAN+rVV10 of a compound of Pb, Bi or Po can be far wider than the real one, as it is in PbTe and Bi₂Te₃.", "With spin–orbit coupling a gap in r²SCAN+rVV10 is usually too narrow, unless the bands are inverted, so it needn't be nearer the real one than the gap without."], "caution": "Some of these results are doubtful; see the notes after them.", "structure": {"cell": {"a": 7.528}, "sites": [["Ca", "8c", 0.25, 0.25, 0.25], ["Au", "4a", 0, 0, 0], ["Bi", "4b", 0.5, 0.5, 0.5]], "relaxed_in": "r²SCAN+rVV10", "starting_structure": "a calculated one from the Open Quantum Materials Database"}, "values": {"conductivity_W_per_m_K": null}, "ground_state": {"method": "r²SCAN+rVV10", "program": "dft", "energy_above_hull_meV_per_atom": 41, "magnetic_order": "none"}, "notes_on_the_results": {"notes": ["The conductivity isn't settled, since in displacements as large as thermal motion's at 600 K the cubic forces are 34.0% of the harmonic ones, and we trust force constants of the lattice at rest only up to 30%. The fitted force constants give no imaginary phonon.", "Its phonons' widths are on average 39.1% of their frequencies, counting none as over 100%, where we trust this perturbation theory only up to 8%. Without four-phonon scattering, whose calculated rates are unsure once they are so high, the mean width would be 12.1%. The solution itself came to 0.33 W/(m K), as a mean over directions. That and the figures below may be far off, and count as no values. In our tests, crystals that were too anharmonic mostly came out at 0.4 to 0.9 times their measured conductivities, but CuI at 4 times. The force constants were fitted to the forces in 72 randomly displaced supercells, without the long-range forces of Born charges, which couldn't be calculated.", "The heat capacity is 1.54 MJ/(m³ K). In displacements as large as classical thermal motion's, the cubic forces are 34% of the harmonic ones. The strongest bonds set that figure, which says little of a loosely held atom. Over all the modes, most of which carry little heat, the phonons' widths are on average 39.1% of their frequencies, and would be 12.1% without four-phonon scattering. Four-phonon collisions make 38% of the scattering of those that carry the heat.", "Half of the heat is carried by phonons below 69 cm⁻¹, and nine tenths below 177, in a spectrum that reaches 222 and whose widest gap runs from 80 to 110. Half is carried by free paths of over 0.74 nm, in modes that hold 6.5% of the heat capacity. Half is carried by phonons that are faster than 1.6 km/s, and half by those that live longer than 0.91 ps. These medians follow whichever modes still carry the heat, so more scattering can raise them.", "By frequency, in steps of 20 cm⁻¹ from zero, the shares of the heat are 30, 1, 13, 16, 0, 1, 13, 9, 9 and 7%, with 2% above 200. By branch, counted from the lowest at each wavevector, the first 6 carry 16, 14, 1, 5, 7 and 17%, and the other 6 together 40%.", "These are the 8 modes with the largest shares of the heat on this mesh of 3,375 wavevectors, each with its number of equivalent wavevectors, its frequency, speed and lifetime, and their joint share: branch 1 at q = (1/15, 1/15, 1/15), ×8, 10 cm⁻¹, 1.8 km/s, 34 ps, 8.3%; branch 2 at q = (1/15, 1/15, 1/15), ×8, 10 cm⁻¹, 1.8 km/s, 34 ps, 8.3%; branch 2 at q = (2/15, 0, 0), ×6, 10 cm⁻¹, 1.6 km/s, 18 ps, 2.4%; branch 1 at q = (2/15, 0, 0), ×6, 10 cm⁻¹, 1.6 km/s, 18 ps, 2.4%; branch 1 at q = (1/5, 1/15, 1/15), ×24, 16 cm⁻¹, 1.4 km/s, 5.8 ps, 1.9%; branch 1 at q = (2/15, 2/15, 0), ×12, 13 cm⁻¹, 1.5 km/s, 8.7 ps, 1.6%; branch 2 at q = (1/5, 1/15, 1/15), ×24, 16 cm⁻¹, 1.4 km/s, 4.0 ps, 1.3%; branch 6 at q = (2/5, 4/15, 2/15), ×48, 68 cm⁻¹, 1.4 km/s, 2.1 ps, 1.2%. The modes nearest Γ also stand for the longer waves that the mesh misses, so their shares, and those of the lowest frequencies, depend on the mesh. The four-phonon rates are sampled at random, so the lifetime and share of a mode that is scattered mostly that way can be far off.", "It would be 57% higher without four-phonon scattering, the same with one isotope of each element, and the same by relaxation times. Tunnelling between modes gives 35% of it, or 0.12 W/(m K), which is left out of the shares of the heat above. Our own correction for the longest sound waves, which phono3py's mesh samples poorly, gives 6% of the conductivity. In grains of 100 nm, whose walls scatter every phonon, it is 0.31 W/(m K), or 94% as much. That includes 0.12 W/(m K) of tunnelling, which was calculated again with the walls' scattering added to the modes' widths. Of the heat in those grains, tunnelling aside, half is carried below 73 cm⁻¹ and nine tenths below 180, and the lowest three branches carry 24%. Tunnelling isn't calculated again for the mean values without four-phonon scattering and with one isotope of each element, but is held at 0.12 W/(m K).", "By the fitted force constants, the lowest optical mode at Γ is 40 cm⁻¹, with 59% of its kinetic energy on Au and 34% on Bi; and the lowest mode of the waves that double the cell, at L, is 28 cm⁻¹, moving the atoms mostly across the wavevector, with 99% of its kinetic energy on Au. Under 40 cm⁻¹ the fit can be off by tens of cm⁻¹, and can hide a weak instability. A mode can be low because its atoms are heavy, so these shares needn't show which atom is held most loosely.", "At 600 K its phonons are strongly damped. Heat then also shifts their frequencies, which is left out, and can change the value by a third or more.", "A separate calculation of its harmonic spectrum, by frozen waves, found no imaginary mode at its own wavevectors.", "The remaining notes are on the crystal's structure and ground state.", "Another structure of this formula, one from our own calculations in space group P2_1/m, lies 31 meV per atom below the crystal."]}, "run_times": {"this_property": ["Drawing of randomly displaced supercells: 1 s on 4 vCPUs (AMD EPYC).", "r²SCAN+rVV10 single point, 76 runs: from 8 s (16 atoms, 48 k-points) to 68 s (32 atoms, 4×4×4 k-mesh) on 16 vCPUs (AMD EPYC), summing to 28 min.", "phono3py and FourPhonon, phonon Boltzmann transport with three-phonon scattering and randomly sampled four-phonon processes, after a fit of force constants to given forces (4 atoms, 3,375 three-phonon q-points): 1.8 min on 16 vCPUs (AMD EPYC).", "Together these used 8.0 vCPU-hours."]}}